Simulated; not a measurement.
{"formula": "LaSnGe", "space_group": "Cmcm", "property": "electric field gradients and quadrupole couplings", "method": {"name": "r²SCAN", "program": "dft", "known_error": "In our tests on 74 crystals, 83 quadrupole couplings of various elements lay typically 10% from the measured ones, and within 25% four times in five, though small ones can be far off."}, "notes": ["The gradients are for atoms at rest. Vzz is the tensor's principal value of largest size. A coupling is the size of eQVzz/h, for the isotope's tabulated quadrupole moment Q (Stone, IAEA, INDC(NDS)-0833, 2021).", "Spin–orbit coupling is left out, which can move the gradients at and beside Sn. In our tests it moved some heavy elements' by next to nothing, and Bi's in Bi₂Se₃ by over half."], "caution": "Some of these results are doubtful; see the notes after them.", "values": {"sites": {"La": {"Vzz_1e21_V_per_m2": 1.96, "asymmetry": 0.12, "Vzz_axis": "along b", "isotope": "139La", "quadrupole_coupling_size_MHz": 9.74, "highest_NQR_line_MHz": 2.08}, "Sn": {"Vzz_1e21_V_per_m2": -23.3, "asymmetry": 0.32}, "Ge": {"Vzz_1e21_V_per_m2": -9.7, "asymmetry": 0.04, "isotope": "73Ge", "quadrupole_coupling_size_MHz": 46.0, "highest_NQR_line_MHz": 7.66}}}, "structure": {"cell": {"a": 4.368, "b": 18.488, "c": 4.092}, "sites": [["La", "4c", 0, 0.0988, 0.25], ["Sn", "4c", 0, 0.7385, 0.25], ["Ge", "4c", 0, 0.4583, 0.25]], "relaxed_in": "r²SCAN", "starting_structure": "a calculated one from the Alexandria database"}, "ground_state": {"method": "r²SCAN", "program": "dft", "energy_above_hull_meV_per_atom": 20, "magnetic_order": "none"}, "notes_on_the_results": {"notes": ["At Sn and Ge, a coarser mesh of k-points may change the gradient by up to a quarter, or by 0.04 × 10²¹ V/m² where it is small."]}, "run_times": {"this_property": ["r²SCAN single point with electric field gradients, 2 runs (6 atoms): 11 s (1,200 k-points) and 17 s (2,560 k-points) on 16 vCPUs (AMD EPYC)."]}}